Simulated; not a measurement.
{"material": "amorphous Si₅₁B₂₇Ba₂₂ oxide", "family": "silicate glasses and oxynitrides", "design": {"base": "Si", "second": "B", "second_percent": 27, "third": "Ba", "third_percent": 22, "fourth": null, "fourth_percent": 0, "nitrogen": 0}, "nominal_atomic_percent": {"B": 10.21, "Ba": 8.32, "O": 62.19, "Si": 19.28}, "method": "One cell of this glass, which learned potentials quenched from the melt and DFT then relaxed. One cell's values scatter about the glass's. Springs kept the hot anions from pairing. So fast a quench leaves more disorder than a real glass has, and the composition may really crystallise or unmix. VASP then calculated the cells in r²SCAN+rVV10 at one k-point, without spin. A cell counts as relaxed if no force is over 0.15 eV/Å. A learned potential proposes how the ions follow a strain or a field, and directions in which it slides are pinned. That can leave one cell's modulus a fifth too high. The moduli are Voigt's averages, an upper bound. Neighbours are counted within 1.32 times the cation's usual distance to its three nearest anions, and their means are over the cations. The mean bond length averages each kind of bond's median. The formation energy is from the elements' crystals and molecules, whose runs had their own cutoff and k-meshes, with no correction. The electrons' responses are plain r²SCAN's. The spectrum is of independent electrons on a finer mesh, with the empty bands raised by HSE06's shift. Tauc's line is fitted where α is 30,000 to 200,000 per cm, and no gap is given where it ends well below the cells' lowest transitions. The index is at 633 nm, from ε∞ in a finite field, with that spectrum's dispersion.", "check_against_measurements": {"summary": "Against measurements on dense films and bulk glasses of oxides and oxynitrides, this method's mean error, and its root-mean-square error in a change, were: density 1% low and 5% (45 cases); Young's modulus 18% low and 21% (29 cases); index 1% high and 3% (34 cases); dielectric constant κ 3% low and 37% (76 cases); Tauc gap 13% low and 23% (31 cases, and 1 with no value). Over amorphous materials of all sorts, they were 1% high and 2% for 50 bond lengths, and 1% high and 13% for 53 coordination numbers. No formation energy or thermal conductivity was compared.", "properties": {"density": {"bar": "met", "least_change_taken_as_resolved": "12%"}, "Young's modulus": {"bar": "missed, with an error in a change of 21% (23% among films), against a bar of 11% and 64% for predicting no change", "least_change_taken_as_resolved": "26%"}, "refractive index": {"bar": "missed, with an error in a change of 4.1% among films, against a bar of 3.5% and 19% for predicting no change", "least_change_taken_as_resolved": "7%"}, "dielectric constant κ": {"bar": "missed, with an error in a change of 37% (45% among films), against a bar of 15% and 90% for predicting no change", "least_change_taken_as_resolved": "57%"}, "Tauc gap": {"bar": "missed, with an error in a change of 23%, against a bar of 9% and 39% for predicting no change", "least_change_taken_as_resolved": "26%"}, "mean bond length": {"bar": "missed, with an error in a change of 2.7% among films, against a bar of 2% and 22% for predicting no change", "least_change_taken_as_resolved": "4%"}, "mean coordination number": {"bar": "missed, with an error in a change of 13% (15% among films), against a bar of 10% and 69% for predicting no change", "least_change_taken_as_resolved": "17%"}}}, "atoms_in_the_cell": {"B": 10, "Ba": 8, "O": 61, "Si": 19}, "density_g_per_cm3": 3.094, "youngs_modulus_gpa": 55.227, "mean_coordination": 4.649, "mean_bond_length_angstrom": 2.05, "formation_energy_ev_per_atom": -2.975, "static_dielectric_constant": 6.142, "refractive_index": 1.562, "tauc_gap_ev": 6.908, "bulk_modulus_gpa": 42.601, "shear_modulus_gpa": 21.507, "electronic_dielectric_constant": 2.406, "hse06_gap_between_levels_at_gamma_ev": 5.936, "failures": [], "structure_from_the_learned_potential": {"cubic_cell_side_angstrom": 11.416, "positions_angstrom": {"B": [[0.147, 1.885, 5.197], [0.405, 5.772, 0.285], [5.096, 11.376, 7.087], [1.972, 3.934, 0.186], [2.549, 7.926, 6.754], [4.347, 6.744, 7.728], [4.279, 0.709, 0.27], [10.261, 9.962, 8.713], [10.203, 6.203, 7.713], [6.465, 5.758, 4.741]], "Ba": [[1.063, 0.341, 11.354], [0.237, 3.468, 8.946], [9.479, 10.743, 3.166], [9.328, 4.621, 4.986], [1.708, 11.01, 6.366], [0.76, 7.844, 3.609], [4.968, 8.819, 4.543], [6.572, 3.011, 7.489]], "O": [[0.55, 6.929, 1.007], [9.406, 7.177, 7.09], [4.971, 7.546, 8.612], [0.234, 0.787, 4.492], [5.805, 5.778, 10.374], [6.495, 0.052, 6.927], [4.639, 0.884, 8.034], [1.948, 8.538, 5.76], [10.577, 5.211, 0.162], [4.305, 10.594, 6.374], [7.392, 7.737, 1.71], [6.892, 4.973, 5.703], [8.456, 2.28, 5.646], [9.07, 5.793, 2.353], [3.016, 9.471, 3.065], [2.095, 7.884, 8.069], [9.13, 9.236, 8.827], [3.448, 10.972, 0.771], [10.361, 11.219, 9.26], [9.401, 3.366, 1.542], [0.674, 3.139, 4.886], [3.08, 4.045, 0.985], [9.475, 8.145, 3.43], [9.058, 11.172, 6.333], [5.699, 3.997, 0.907], [1.909, 1.011, 8.512], [7.208, 10.329, 4.556], [0.791, 8.428, 10.295], [4.224, 3.698, 5.868], [4.474, 3.482, 3.171], [11.384, 9.423, 8.108], [6.224, 8.369, 10.802], [11.215, 6.699, 8.565], [3.594, 1.247, 10.484], [0.394, 9.508, 1.317], [4.285, 5.391, 7.884], [2.741, 8.456, 0.641], [7.508, 9.019, 6.818], [10.031, 4.911, 7.539], [0.241, 5.747, 5.06], [10.447, 0.913, 1.478], [7.87, 1.312, 1.004], [10.931, 1.812, 6.493], [8.98, 1.697, 8.153], [1.296, 2.86, 11.253], [6.697, 3.292, 9.904], [5.149, 9.094, 1.676], [7.314, 6.675, 4.094], [5.571, 0.225, 11.314], [4.328, 1.694, 1.315], [1.484, 5.198, 11.106], [7.969, 5.039, 0.058], [7.841, 0.166, 10.066], [1.904, 4.484, 6.82], [7.498, 7.2, 8.838], [7.481, 10.171, 0.878], [3.479, 3.088, 8.44], [2.594, 4.958, 4.311], [9.725, 1.98, 10.618], [3.78, 7.291, 6.589], [5.12, 5.775, 4.318]], "Si": [[4.398, 3.263, 1.538], [3.552, 9.563, 1.568], [6.54, 8.836, 0.895], [6.52, 4.422, 10.976], [8.366, 8.146, 7.868], [3.446, 4.161, 7.245], [0.652, 8.06, 8.748], [7.115, 0.172, 0.118], [6.125, 7.189, 9.712], [7.531, 10.504, 6.086], [4.141, 4.463, 4.382], [8.339, 7.182, 2.906], [9.222, 4.886, 1.011], [9.342, 1.369, 6.565], [1.122, 8.391, 0.474], [9.153, 0.895, 9.545], [9.4, 1.896, 0.856], [3.384, 1.473, 8.917], [1.3, 4.608, 5.256]]}}, "structure_relaxed_by_dft": {"cubic_cell_side_angstrom": 11.339, "positions_angstrom": {"B": [[0.179, 1.836, 5.119], [0.496, 5.737, 0.257], [5.057, 11.293, 7.106], [2.027, 3.92, 0.181], [2.523, 7.841, 6.711], [4.299, 6.726, 7.715], [4.266, 0.742, 0.309], [10.18, 9.823, 8.657], [10.053, 6.061, 7.538], [6.448, 5.712, 4.706]], "Ba": [[1.04, 0.353, 11.302], [0.189, 3.539, 8.917], [9.347, 10.766, 3.201], [9.251, 4.439, 4.75], [1.709, 10.945, 6.387], [0.676, 7.854, 3.611], [4.919, 8.752, 4.507], [6.552, 2.979, 7.417]], "O": [[0.679, 6.814, 1.091], [9.289, 7.09, 6.964], [4.908, 7.541, 8.597], [0.249, 0.734, 4.411], [5.719, 5.773, 10.378], [6.461, 0.065, 6.963], [4.567, 0.916, 7.999], [1.912, 8.488, 5.744], [10.569, 5.233, 0.073], [4.291, 10.468, 6.41], [7.332, 7.704, 1.706], [6.866, 4.856, 5.612], [8.427, 2.139, 5.517], [9.101, 5.856, 2.281], [2.941, 9.354, 3.014], [2.059, 7.704, 8.018], [9.046, 9.101, 8.773], [3.406, 10.961, 0.811], [10.292, 11.09, 9.195], [9.371, 3.424, 1.505], [0.7, 3.097, 4.818], [3.143, 4.044, 0.968], [9.386, 8.199, 3.434], [9.012, 11.021, 6.343], [5.77, 3.999, 0.972], [1.855, 0.95, 8.567], [7.106, 10.287, 4.558], [0.682, 8.154, 10.228], [4.171, 3.703, 5.865], [4.494, 3.498, 3.199], [11.299, 9.271, 8.053], [6.242, 8.372, 10.711], [11.09, 6.509, 8.403], [3.593, 1.345, 10.478], [0.347, 9.41, 1.26], [4.211, 5.376, 7.899], [2.732, 8.465, 0.512], [7.382, 8.923, 6.787], [9.842, 4.774, 7.346], [0.158, 5.694, 4.982], [10.382, 0.962, 1.507], [7.812, 1.384, 0.984], [10.905, 1.751, 6.431], [8.95, 1.683, 8.077], [1.29, 2.865, 11.238], [6.66, 3.296, 9.843], [5.104, 9.062, 1.648], [7.315, 6.605, 4.061], [5.531, 0.209, 11.228], [4.405, 1.699, 1.372], [1.559, 5.18, 10.951], [7.967, 5.084, 11.325], [7.801, 0.175, 9.998], [1.842, 4.506, 6.77], [7.42, 7.062, 8.76], [7.454, 10.156, 0.92], [3.341, 3.081, 8.406], [2.567, 4.977, 4.284], [9.699, 1.975, 10.534], [3.776, 7.252, 6.541], [5.085, 5.805, 4.333]], "Si": [[4.446, 3.274, 1.569], [3.506, 9.514, 1.532], [6.51, 8.82, 0.893], [6.502, 4.432, 10.916], [8.272, 8.032, 7.796], [3.372, 4.166, 7.23], [0.596, 7.867, 8.66], [7.075, 0.211, 0.122], [6.073, 7.156, 9.67], [7.455, 10.419, 6.09], [4.113, 4.485, 4.388], [8.307, 7.187, 2.889], [9.219, 4.94, 0.942], [9.32, 1.302, 6.505], [1.112, 8.291, 0.452], [9.121, 0.88, 9.467], [9.355, 1.939, 0.845], [3.324, 1.483, 8.914], [1.258, 4.593, 5.197]]}}, "run_times": ["melt and quench on the learned potential PET-MAD-S 1.6 (with VASP's single points, to correct its pressure), 6 runs (98 to 100 atoms): 3,056 to 3,287 s each on 4 vCPUs (AMD EPYC).", "r²SCAN+rVV10 relaxation in VASP, 6 runs (98 to 100 atoms): 257 to 1,413 s each on 16 vCPUs (AMD EPYC).", "r²SCAN response to a field in VASP, 4 runs (98 to 100 atoms): 1,050 to 1,658 s each on 16 vCPUs (AMD EPYC, Intel Xeon).", "r²SCAN+rVV10 force constants in VASP, 4 runs (98 to 100 atoms): 386 to 775 s each on 16 vCPUs (AMD EPYC).", "r²SCAN+rVV10 elastic constants in VASP, 6 runs (98 to 100 atoms): 562 to 1,096 s each on 16 vCPUs (AMD EPYC, Intel Xeon).", "HSE06 levels in VASP, 4 runs (98 to 100 atoms): 141 to 277 s each on 16 vCPUs (AMD EPYC, Intel Xeon).", "r²SCAN optical spectrum in VASP, 4 runs (98 to 100 atoms): 322 to 549 s each on 16 vCPUs (AMD EPYC, Intel Xeon)."]}